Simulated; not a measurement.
{"material": "CaSi on 3C-SiC(001)", "family": "contacts to silicon carbide", "design": {"semiconductor": "3C-SiC", "face": "(001)", "contact": "CaSi"}, "name": "CaSi on 3C-SiC(001)", "semiconductor": "3C-SiC", "semiconductor_face": "(001)", "contact": "CaSi", "contact_structure": "CrB type", "contact_space_group": "Cmcm", "spin": "none, so any magnetic order is left out", "terminating_element": null, "segregated_element": null, "method": "Periodic cells of alternating semiconductor and contact, each with two interfaces and its own orientation of the contact, which takes the strain. The learned potential PET-MAD chose each cell's endings and arrangement. Our DFT code then relaxed all but the semiconductor's middle in r²SCAN (PAW, 480 eV). A barrier joins r²SCAN's Fermi level to the bulk's HSE06 band edges through the electrostatic potential in that middle, with spin–orbit coupling in the valence edge. It and the interface energy are means of the cell's two interfaces. The interface energy is against the bulk semiconductor and the strained contact, whose strain energy is the learned potential's, at the chemical potentials given, and against the pure element for any added atoms. A relaxation has settled once its forces are under 0.12 eV/Å and the next step promises under 0.03 eV, or once they are under 0.35 eV/Å and two steps have gained under 0.03 eV.", "check_against_measurements": {"summary": "This method failed its comparison with measurements on such contacts. Against 8 published barriers of cleanly laid or reacted contacts on bare 6H-SiC, it was 0.39 eV off (root mean square), and 0.18 eV too high on average. Seven more, on oxygen-covered 3C-SiC, were 0.71 eV too low. Over all 15, the difference between two contacts was 0.51 eV off, which is worse than the 0.41 eV of predicting none, and had the right sign in only 12 of 23 pairs that differ by 0.2 eV or more. Most compounds, and interface energies, are unchecked. The calculated gaps are 0.11 to 0.14 eV under the measured ones in Hara's thesis (Kyoto University). So these values are this method's, and aren't known to be a real contact's.", "properties": {}}, "notes": ["every interface is clean and at 0 K; the search lets the outer 3 to 4 Å of each crystal mix, which for a reactive metal can take up most or all of the contact, as that may be only 11 Å thick", "the search is short and can miss the lowest arrangement, and the barriers have no image lowering or band bending", "the k-mesh is shifted to leave out the zone's centre, so states at a band's very edge aren't sampled; a negative barrier means that the Fermi level lies in the band, and its size is rough", "VASP supplied the band edges' small steps from the k-mesh to the true extrema, and the spin–orbit shift"], "caution": "Some of these results are doubtful; see the notes after them.", "electron_barrier_eV": 0.2, "hole_barrier_eV": 2.02, "hse06_band_gap_eV": 2.22, "interface_energy_J_per_m2": 1.82, "values_are": "means over the cells", "cells_without_a_result": 0, "barrier_standard_error_eV": 0.18, "barrier_standard_error_is": "from the difference between a cell's two interfaces", "chemical_potentials_against_the_elements_eV": {"Si": -0.36, "C": -0.36, "Ca": -0.86}, "cells": [{"contact_face": "(110)", "contact_strains_percent": [3.6, -5.8], "area_angstrom2": 66.3, "formula": "C63Ca18Si91", "electron_barrier_eV": 0.11, "hole_barrier_eV": 2.11, "interface_energy_J_per_m2": 1.75, "rough_electron_barriers_at_the_semiconductors_upper_and_lower_faces_from_the_field_in_its_middle_eV": [0.54, -0.31], "k_mesh": [4, 4, 1], "largest_force_eV_per_angstrom": 0.078, "relaxation_settled": true, "thickest_mixed_layer_angstrom": 0.0, "contact_atoms": 40, "contact_atoms_over_3.6_angstrom_from_the_semiconductors": 25, "structure_from_the_learned_potential": {"lattice_angstrom": [[3.079, 6.157, 0.0], [-9.236, 3.079, 0.0], [0.827, -3.095, 35.391]], "species": ["Ca", "Ca", "Ca", "Ca", "Ca", "Ca", "Si", "Si", "Si", "Si", "Si", "Si", "Si", "Si", "Si", "Si", "Si", "C", "C", "C", "C", "C", "C", "C", "Si", "Si", "Si", "Si", "Si", "Si", "Si", "C", "C", "C", "C", "C", "C", "C", "Si", "Si", "Si", "Si", "Si", "Si", "Si", "C", "C", "C", "C", "C", "C", "C", "Si", "Si", "Si", "Si", "Si", "Si", "Si", "C", "C", "C", "C", "C", "C", "C", "Si", "Si", "Si", "Si", "Si", "Si", "Si", "C", "C", "C", "C", "C", "C", "C", "Si", "Si", "Si", "Si", "Si", "Si", "Si", "C", "C", "C", "C", "C", "C", "C", "Si", "Si", "Si", "Si", "Si", "Si", "Si", "C", "C", "C", "C", "C", "C", "C", "Si", "Si", "Si", "Si", "Si", "Si", "Si", "C", "C", "C", "C", "C", "C", "C", "Si", "Si", "Si", "Si", "Si", "Si", "Si", "C", "C", "C", "C", "C", "C", "C", "Si", "Si", "Si", "Si", "Si", "Si", "Si", "Si", "Si", "Si", "Si", "Si", "Ca", "Ca", "Ca", "Ca", "Ca", "Ca", "Si", "Si", "Si", "Si", "Si", "Si", "Ca", "Ca", "Ca", "Ca", "Ca", "Ca", "Si", "Si", "Si", "Si", "Si", "Si"], "cartesian_positions_angstrom": [[-3.206, 5.957, -14.726], [-1.208, 2.76, -14.538], [-5.301, 8.846, -14.51], [-4.487, 2.916, -13.473], [-6.799, 5.668, -13.347], [0.35, 5.809, -13.172], [-0.041, 1.272, -12.014], [-2.995, 7.306, -11.999], [-2.93, 4.897, -11.986], [-6.339, 8.082, -11.898], [-4.83, 4.621, -10.382], [-4.327, 1.515, -10.349], [-4.632, 7.692, -10.351], [-7.479, 4.605, -10.348], [-1.78, 1.534, -10.327], [-1.274, 4.646, -10.294], [1.223, 4.654, -10.284], [-4.606, 3.08, -9.305], [1.52, 3.072, -9.281], [-1.538, 3.083, -9.275], [-4.652, 6.155, -9.282], [-7.663, 3.071, -9.272], [-1.503, 6.173, -9.229], [1.501, 6.179, -9.213], [-3.079, 6.163, -8.197], [-9.235, 3.083, -8.189], [-3.078, 3.113, -8.178], [-6.135, 3.062, -8.174], [-6.173, 6.17, -8.171], [-0.007, 3.048, -8.164], [-0.002, 6.174, -8.097], [-6.156, 4.617, -7.099], [-3.081, 4.637, -7.094], [-6.159, 7.704, -7.095], [-3.078, 7.691, -7.093], [0.003, 1.527, -7.082], [-0.002, 4.601, -7.072], [-3.082, 1.575, -7.066], [-4.618, 7.697, -5.995], [-4.62, 4.626, -5.994], [-7.692, 4.612, -5.99], [1.542, 4.615, -5.986], [-1.543, 4.619, -5.986], [-1.538, 1.546, -5.982], [-4.622, 1.548, -5.984], [-1.54, 3.083, -4.898], [-1.54, 6.161, -4.903], [-7.693, 6.153, -4.904], [1.538, 6.158, -4.903], [-4.621, 3.087, -4.902], [-4.619, 6.16, -4.905], [-7.696, 3.076, -4.904], [0.0, 0.0, -3.81], [0.0, 3.079, -3.81], [-6.157, 3.079, -3.81], [-6.157, 6.157, -3.81], [0.0, 6.157, -3.81], [-3.079, 3.079, -3.81], [-3.079, 6.157, -3.81], [0.0, 1.539, -2.721], [0.0, 4.618, -2.721], [-6.157, 4.618, -2.721], [-6.157, 7.696, -2.721], [-3.079, 1.539, -2.721], [-3.079, 4.618, -2.721], [-3.079, 7.696, -2.721], [-4.618, 7.696, -1.633], [-7.696, 4.618, -1.633], [-4.618, 1.539, -1.633], [-4.618, 4.618, -1.633], [1.539, 4.618, -1.633], [-1.539, 1.539, -1.633], [-1.539, 4.618, -1.633], [-7.696, 3.079, -0.544], [-7.696, 6.157, -0.544], [-4.618, 3.079, -0.544], [-4.618, 6.157, -0.544], [1.539, 6.157, -0.544], [-1.539, 3.079, -0.544], [-1.539, 6.157, -0.544], [-3.079, 6.157, 0.544], [-6.157, 3.079, 0.544], [0.0, 6.157, 0.544], [-3.079, 3.079, 0.544], [-6.157, 6.157, 0.544], [0.0, 0.0, 0.544], [0.0, 3.079, 0.544], [-3.079, 7.696, 1.633], [-6.157, 4.618, 1.633], [-3.079, 1.539, 1.633], [-3.079, 4.618, 1.633], [-6.157, 7.696, 1.633], [0.0, 1.539, 1.633], [0.0, 4.618, 1.633], [-1.539, 4.618, 2.721], [-4.618, 1.539, 2.721], [1.539, 4.618, 2.721], [-1.539, 1.539, 2.721], [-4.618, 4.618, 2.721], [-4.618, 7.696, 2.721], [-7.696, 4.618, 2.721], [-1.539, 6.157, 3.81], [-4.618, 3.079, 3.81], [1.539, 6.157, 3.81], [-1.539, 3.079, 3.81], [-4.618, 6.157, 3.81], [-7.696, 3.079, 3.81], [1.539, 3.079, 3.81], [0.004, 3.067, 4.904], [0.007, 6.146, 4.892], [-6.157, 6.15, 4.901], [0.002, 0.001, 4.899], [-3.08, 3.078, 4.89], [-3.087, 6.164, 4.894], [-6.159, 3.084, 4.905], [-3.06, 1.532, 5.97], [-6.156, 7.695, 5.981], [-3.106, 4.625, 5.975], [0.007, 4.605, 5.992], [-3.083, 7.702, 5.995], [0.017, 1.528, 6.015], [-6.166, 4.621, 6.017], [-1.569, 4.622, 7.036], [-4.589, 1.531, 7.045], [1.562, 4.592, 7.078], [-4.637, 7.713, 7.08], [-1.535, 1.522, 7.079], [-4.625, 4.622, 7.1], [-7.689, 4.611, 7.138], [-1.56, 3.092, 8.112], [-1.534, 6.154, 8.126], [1.544, 6.122, 8.161], [-4.605, 3.051, 8.149], [-4.64, 6.191, 8.174], [-7.679, 6.145, 8.247], [-7.694, 3.076, 8.246], [-3.068, 6.439, 9.186], [-0.06, 3.372, 9.211], [-3.069, 3.055, 9.218], [-0.01, 5.855, 9.214], [-0.032, 0.027, 9.296], [-6.1, 2.768, 9.281], [-6.123, 6.135, 9.352], [-3.13, 4.749, 10.809], [-0.535, 1.731, 10.847], [-2.915, 1.387, 10.881], [-5.505, 4.452, 10.957], [-6.209, 7.743, 11.088], [-0.173, 4.267, 12.18], [-2.58, 7.203, 12.235], [-7.721, 3.795, 12.59], [-3.786, 3.862, 13.536], [-1.676, 0.9, 13.578], [-5.904, 6.825, 13.767], [-6.396, 2.428, 14.88], [0.795, 2.459, 14.925], [-1.193, 5.586, 14.796], [-3.436, 6.255, 15.354], [-8.618, 3.195, 15.439], [-1.407, 3.265, 15.357], [-6.05, 4.812, 16.69], [1.165, 4.857, 16.658], [-3.968, 1.801, 16.641], [-2.221, 4.903, 17.77], [-4.31, 7.924, 17.825], [-0.192, 1.823, 17.823], [-4.889, 3.418, 19.102], [-6.846, 6.477, 19.103], [0.331, 6.529, 19.03], [-1.905, 7.247, 19.621], [-7.12, 4.165, 19.678], [0.216, 4.212, 19.676]]}, "structure_relaxed_in_r2scan": {"lattice_angstrom": [[3.079, 6.157, 0.0], [-9.236, 3.079, 0.0], [0.778, -2.993, 35.44]], "species": ["Ca", "Ca", "Ca", "Ca", "Ca", "Ca", "Si", "Si", "Si", "Si", "Si", "Si", "Si", "Si", "Si", "Si", "Si", "C", "C", "C", "C", "C", "C", "C", "Si", "Si", "Si", "Si", "Si", "Si", "Si", "C", "C", "C", "C", "C", "C", "C", "Si", "Si", "Si", "Si", "Si", "Si", "Si", "C", "C", "C", "C", "C", "C", "C", "Si", "Si", "Si", "Si", "Si", "Si", "Si", "C", "C", "C", "C", "C", "C", "C", "Si", "Si", "Si", "Si", "Si", "Si", "Si", "C", "C", "C", "C", "C", "C", "C", "Si", "Si", "Si", "Si", "Si", "Si", "Si", "C", "C", "C", "C", "C", "C", "C", "Si", "Si", "Si", "Si", "Si", "Si", "Si", "C", "C", "C", "C", "C", "C", "C", "Si", "Si", "Si", "Si", "Si", "Si", "Si", "C", "C", "C", "C", "C", "C", "C", "Si", "Si", "Si", "Si", "Si", "Si", "Si", "C", "C", "C", "C", "C", "C", "C", "Si", "Si", "Si", "Si", "Si", "Si", "Si", "Si", "Si", "Si", "Si", "Si", "Ca", "Ca", "Ca", "Ca", "Ca", "Ca", "Si", "Si", "Si", "Si", "Si", "Si", "Ca", "Ca", "Ca", "Ca", "Ca", "Ca", "Si", "Si", "Si", "Si", "Si", "Si"], "cartesian_positions_angstrom": [[-3.135, 5.883, -14.803], [-1.122, 2.678, -14.681], [-5.262, 8.785, -14.596], [-4.392, 2.849, -13.553], [-6.767, 5.616, -13.439], [0.381, 5.718, -13.291], [-0.079, 1.246, -12.046], [-2.966, 7.314, -12.016], [-2.941, 4.906, -11.998], [-6.329, 8.047, -11.929], [-4.826, 4.629, -10.382], [-4.332, 1.511, -10.344], [-4.615, 7.692, -10.363], [-7.502, 4.609, -10.359], [-1.767, 1.524, -10.32], [-1.294, 4.642, -10.299], [1.239, 4.656, -10.29], [-4.608, 3.082, -9.298], [1.515, 3.074, -9.278], [-1.538, 3.08, -9.264], [-4.65, 6.158, -9.273], [-7.667, 3.074, -9.271], [-1.5, 6.167, -9.218], [1.499, 6.171, -9.202], [-3.08, 6.162, -8.195], [-9.236, 3.079, -8.188], [-3.082, 3.115, -8.177], [-6.14, 3.061, -8.176], [-6.173, 6.175, -8.173], [-0.008, 3.045, -8.163], [-0.003, 6.168, -8.092], [-6.158, 4.618, -7.1], [-3.081, 4.636, -7.087], [-6.161, 7.703, -7.087], [-3.078, 7.691, -7.089], [0.001, 1.524, -7.079], [-0.002, 4.597, -7.067], [-3.082, 1.572, -7.065], [-4.619, 7.697, -5.994], [-4.623, 4.626, -5.995], [-7.692, 4.611, -5.992], [1.54, 4.614, -5.984], [-1.543, 4.618, -5.984], [-1.54, 1.544, -5.982], [-4.622, 1.548, -5.983], [-1.54, 3.081, -4.899], [-1.539, 6.16, -4.903], [-7.693, 6.152, -4.904], [1.537, 6.157, -4.903], [-4.622, 3.087, -4.903], [-4.619, 6.16, -4.906], [-7.695, 3.076, -4.905], [0.0, 0.0, -3.81], [0.0, 3.079, -3.81], [-6.157, 3.079, -3.81], [-6.157, 6.157, -3.81], [0.0, 6.157, -3.81], [-3.079, 3.079, -3.81], [-3.079, 6.157, -3.81], [0.0, 1.539, -2.721], [0.0, 4.618, -2.721], [-6.157, 4.618, -2.721], [-6.157, 7.696, -2.721], [-3.079, 1.539, -2.721], [-3.079, 4.618, -2.721], [-3.079, 7.696, -2.721], [-4.618, 7.696, -1.633], [-7.696, 4.618, -1.633], [-4.618, 1.539, -1.633], [-4.618, 4.618, -1.633], [1.539, 4.618, -1.633], [-1.539, 1.539, -1.633], [-1.539, 4.618, -1.633], [-7.696, 3.079, -0.544], [-7.696, 6.157, -0.544], [-4.618, 3.079, -0.544], [-4.618, 6.157, -0.544], [1.539, 6.157, -0.544], [-1.539, 3.079, -0.544], [-1.539, 6.157, -0.544], [-3.079, 6.157, 0.544], [-6.157, 3.079, 0.544], [0.0, 6.157, 0.544], [-3.079, 3.079, 0.544], [-6.157, 6.157, 0.544], [0.0, 0.0, 0.544], [0.0, 3.079, 0.544], [-3.079, 7.696, 1.633], [-6.157, 4.618, 1.633], [-3.079, 1.539, 1.633], [-3.079, 4.618, 1.633], [-6.157, 7.696, 1.633], [0.0, 1.539, 1.633], [0.0, 4.618, 1.633], [-1.539, 4.618, 2.721], [-4.618, 1.539, 2.721], [1.539, 4.618, 2.721], [-1.539, 1.539, 2.721], [-4.618, 4.618, 2.721], [-4.618, 7.696, 2.721], [-7.696, 4.618, 2.721], [-1.539, 6.157, 3.81], [-4.618, 3.079, 3.81], [1.539, 6.157, 3.81], [-1.539, 3.079, 3.81], [-4.618, 6.157, 3.81], [-7.696, 3.079, 3.81], [1.539, 3.079, 3.81], [0.006, 3.069, 4.909], [0.008, 6.147, 4.897], [-6.156, 6.151, 4.905], [0.002, 0.002, 4.904], [-3.08, 3.077, 4.893], [-3.088, 6.165, 4.898], [-6.16, 3.083, 4.91], [-3.058, 1.531, 5.965], [-6.154, 7.695, 5.979], [-3.104, 4.624, 5.966], [0.011, 4.606, 5.995], [-3.086, 7.702, 5.998], [0.018, 1.53, 6.01], [-6.166, 4.619, 6.011], [-1.572, 4.622, 7.031], [-4.586, 1.53, 7.042], [1.571, 4.598, 7.089], [-4.643, 7.71, 7.091], [-1.532, 1.527, 7.078], [-4.624, 4.619, 7.095], [-7.688, 4.612, 7.138], [-1.56, 3.096, 8.1], [-1.535, 6.151, 8.114], [1.558, 6.137, 8.156], [-4.598, 3.048, 8.136], [-4.643, 6.176, 8.164], [-7.676, 6.143, 8.243], [-7.694, 3.081, 8.243], [-3.072, 6.436, 9.174], [-0.056, 3.383, 9.203], [-3.065, 3.05, 9.217], [-0.003, 5.862, 9.19], [-0.027, 0.054, 9.33], [-6.098, 2.761, 9.269], [-6.12, 6.106, 9.369], [-3.156, 4.742, 10.804], [-0.574, 1.78, 10.853], [-2.935, 1.376, 10.875], [-5.528, 4.408, 10.965], [-6.184, 7.73, 11.043], [-0.187, 4.332, 12.132], [-2.623, 7.245, 12.18], [-7.774, 3.786, 12.558], [-3.819, 3.886, 13.536], [-1.711, 0.94, 13.589], [-5.944, 6.834, 13.729], [-6.392, 2.464, 14.894], [0.791, 2.48, 14.931], [-1.198, 5.628, 14.786], [-3.462, 6.278, 15.289], [-8.631, 3.207, 15.394], [-1.417, 3.304, 15.313], [-6.043, 4.835, 16.691], [1.169, 4.879, 16.641], [-3.954, 1.826, 16.636], [-2.241, 4.935, 17.73], [-4.325, 7.949, 17.799], [-0.22, 1.853, 17.796], [-4.863, 3.446, 19.138], [-6.851, 6.496, 19.13], [0.335, 6.56, 19.038], [-1.91, 7.264, 19.611], [-7.117, 4.179, 19.648], [0.204, 4.238, 19.656]]}}, {"contact_face": "(021)", "contact_strains_percent": [-1.3, -4.2], "area_angstrom2": 56.9, "formula": "C54Ca16Si75", "electron_barrier_eV": 0.34, "hole_barrier_eV": 1.88, "interface_energy_J_per_m2": 1.72, "rough_electron_barriers_at_the_semiconductors_upper_and_lower_faces_from_the_field_in_its_middle_eV": [0.07, 0.61], "k_mesh": [4, 4, 1], "largest_force_eV_per_angstrom": 0.098, "relaxation_settled": true, "thickest_mixed_layer_angstrom": 0.0, "contact_atoms": 31, "contact_atoms_over_3.6_angstrom_from_the_semiconductors": 20, "structure_from_the_learned_potential": {"lattice_angstrom": [[3.079, 6.157, 0.0], [-6.157, 6.157, 0.0], [-0.346, 1.373, 34.369]], "species": ["Si", "Si", "Si", "Si", "Ca", "Ca", "Ca", "Ca", "Si", "Si", "Si", "Si", "Si", "Si", "Si", "Si", "C", "C", "C", "C", "C", "C", "Si", "Si", "Si", "Si", "Si", "Si", "C", "C", "C", "C", "C", "C", "Si", "Si", "Si", "Si", "Si", "Si", "C", "C", "C", "C", "C", "C", "Si", "Si", "Si", "Si", "Si", "Si", "C", "C", "C", "C", "C", "C", "Si", "Si", "Si", "Si", "Si", "Si", "C", "C", "C", "C", "C", "C", "Si", "Si", "Si", "Si", "Si", "Si", "C", "C", "C", "C", "C", "C", "Si", "Si", "Si", "Si", "Si", "Si", "C", "C", "C", "C", "C", "C", "Si", "Si", "Si", "Si", "Si", "Si", "C", "C", "C", "C", "C", "C", "Si", "Si", "Si", "Si", "Si", "Si", "C", "C", "C", "C", "C", "C", "Si", "Si", "Si", "Si", "Si", "Si", "Si", "Ca", "Ca", "Ca", "Ca", "Si", "Si", "Si", "Si", "Ca", "Ca", "Ca", "Ca", "Si", "Si", "Si", "Si", "Ca", "Ca", "Ca", "Ca"], "cartesian_positions_angstrom": [[1.663, 6.145, -15.059], [-1.423, 9.224, -15.046], [0.012, 4.499, -14.304], [-3.068, 7.578, -14.302], [0.254, 1.664, -13.076], [-2.826, 4.742, -13.075], [-0.239, 7.266, -12.988], [-3.319, 10.347, -12.987], [-3.106, 7.46, -11.954], [-0.027, 4.38, -11.955], [-1.49, 1.541, -10.431], [-4.57, 4.62, -10.431], [-1.376, 7.71, -10.322], [1.702, 4.631, -10.322], [-1.77, 4.627, -10.322], [-4.849, 7.705, -10.322], [-4.625, 6.153, -9.27], [-1.546, 3.075, -9.271], [1.544, 6.173, -9.265], [-1.534, 9.251, -9.266], [-1.54, 6.165, -9.256], [1.538, 3.086, -9.256], [0.006, 6.152, -8.174], [-3.073, 9.231, -8.175], [-3.089, 6.173, -8.174], [-0.01, 3.094, -8.174], [-3.076, 12.315, -8.162], [0.002, 9.237, -8.163], [0.001, 1.547, -7.086], [-3.078, 4.625, -7.086], [-3.08, 10.772, -7.084], [-3.079, 7.701, -7.082], [0.0, 4.622, -7.082], [-0.001, 7.694, -7.085], [-1.539, 1.541, -5.99], [-4.617, 4.619, -5.99], [1.54, 4.618, -5.988], [-4.618, 7.701, -5.989], [-1.54, 4.623, -5.989], [-1.538, 7.696, -5.989], [-1.54, 3.081, -4.902], [-1.54, 6.159, -4.9], [-1.539, 9.236, -4.902], [-4.618, 6.159, -4.902], [1.539, 3.08, -4.9], [1.539, 6.158, -4.902], [3.079, 6.157, -3.81], [0.0, 3.079, -3.81], [0.0, 6.157, -3.81], [0.0, 9.236, -3.81], [-3.079, 6.157, -3.81], [-3.079, 9.236, -3.81], [0.0, 1.539, -2.721], [0.0, 4.618, -2.721], [0.0, 7.696, -2.721], [-3.079, 4.618, -2.721], [-3.079, 7.696, -2.721], [-3.079, 10.775, -2.721], [-1.539, 10.775, -1.633], [-4.618, 7.696, -1.633], [1.539, 4.618, -1.633], [1.539, 7.696, -1.633], [-1.539, 4.618, -1.633], [-1.539, 7.696, -1.633], [-4.618, 6.157, -0.544], [1.539, 3.079, -0.544], [1.539, 6.157, -0.544], [-1.539, 3.079, -0.544], [-1.539, 6.157, -0.544], [-1.539, 9.236, -0.544], [0.0, 9.236, 0.544], [-3.079, 6.157, 0.544], [-3.079, 9.236, 0.544], [3.079, 6.157, 0.544], [0.0, 3.079, 0.544], [0.0, 6.157, 0.544], [-3.079, 4.618, 1.633], [-3.079, 7.696, 1.633], [-3.079, 10.775, 1.633], [0.0, 1.539, 1.633], [0.0, 4.618, 1.633], [0.0, 7.696, 1.633], [1.539, 7.696, 2.721], [-1.539, 4.618, 2.721], [-1.539, 7.696, 2.721], [-1.539, 10.775, 2.721], [-4.618, 7.696, 2.721], [1.539, 4.618, 2.721], [-1.539, 3.079, 3.81], [-1.539, 6.157, 3.81], [-1.539, 9.236, 3.81], [-4.618, 6.157, 3.81], [1.539, 3.079, 3.81], [1.539, 6.157, 3.81], [3.079, 6.144, 4.887], [-0.001, 3.091, 4.888], [-0.005, 6.161, 4.9], [-0.004, 9.245, 4.903], [-3.073, 6.141, 4.901], [-3.073, 9.229, 4.898], [-0.005, 1.538, 5.942], [-3.063, 7.677, 5.985], [-0.012, 7.71, 5.994], [-3.063, 10.763, 6.0], [-0.013, 4.628, 6.005], [-3.079, 4.614, 6.031], [-4.631, 7.66, 7.009], [-1.527, 1.565, 7.028], [1.545, 4.62, 7.062], [-1.541, 7.692, 7.101], [-1.539, 4.622, 7.13], [-1.542, 10.761, 7.129], [-4.629, 9.19, 8.056], [1.56, 6.198, 8.092], [-4.641, 6.157, 8.178], [-1.526, 3.076, 8.204], [-1.541, 6.156, 8.241], [-1.539, 9.225, 8.252], [-3.168, 8.929, 9.192], [0.073, 6.431, 9.202], [0.06, 2.834, 9.219], [-0.038, 0.241, 9.262], [-3.138, 6.38, 9.323], [0.045, 8.996, 9.356], [1.409, 4.553, 10.548], [-1.448, 4.938, 11.456], [-1.833, 10.362, 11.51], [-4.378, 7.817, 11.666], [1.087, 7.442, 11.781], [1.441, 4.568, 12.903], [-1.629, 7.647, 13.022], [-0.199, 2.93, 13.653], [-3.248, 6.006, 13.713], [-2.987, 3.229, 14.816], [-6.03, 6.301, 14.797], [-3.54, 8.797, 14.969], [-0.484, 5.733, 14.955], [-3.262, 6.012, 16.15], [-0.163, 2.958, 16.119], [-1.817, 10.546, 16.894], [1.282, 7.469, 16.866], [-1.499, 7.779, 18.015], [1.574, 4.706, 18.015], [-5.162, 7.198, 18.174], [-2.084, 4.114, 18.176]]}, "structure_relaxed_in_r2scan": {"lattice_angstrom": [[3.079, 6.157, 0.0], [-6.157, 6.157, 0.0], [-0.367, 1.297, 34.386]], "species": ["Si", "Si", "Si", "Si", "Ca", "Ca", "Ca", "Ca", "Si", "Si", "Si", "Si", "Si", "Si", "Si", "Si", "C", "C", "C", "C", "C", "C", "Si", "Si", "Si", "Si", "Si", "Si", "C", "C", "C", "C", "C", "C", "Si", "Si", "Si", "Si", "Si", "Si", "C", "C", "C", "C", "C", "C", "Si", "Si", "Si", "Si", "Si", "Si", "C", "C", "C", "C", "C", "C", "Si", "Si", "Si", "Si", "Si", "Si", "C", "C", "C", "C", "C", "C", "Si", "Si", "Si", "Si", "Si", "Si", "C", "C", "C", "C", "C", "C", "Si", "Si", "Si", "Si", "Si", "Si", "C", "C", "C", "C", "C", "C", "Si", "Si", "Si", "Si", "Si", "Si", "C", "C", "C", "C", "C", "C", "Si", "Si", "Si", "Si", "Si", "Si", "C", "C", "C", "C", "C", "C", "Si", "Si", "Si", "Si", "Si", "Si", "Si", "Ca", "Ca", "Ca", "Ca", "Si", "Si", "Si", "Si", "Ca", "Ca", "Ca", "Ca", "Si", "Si", "Si", "Si", "Ca", "Ca", "Ca", "Ca"], "cartesian_positions_angstrom": [[1.644, 6.191, -15.067], [-1.443, 9.274, -15.054], [0.051, 4.491, -14.283], [-3.032, 7.57, -14.283], [0.261, 1.71, -13.068], [-2.816, 4.786, -13.063], [-0.237, 7.325, -12.991], [-3.317, 10.408, -12.988], [-3.091, 7.549, -11.951], [-0.012, 4.472, -11.95], [-1.525, 1.536, -10.442], [-4.605, 4.614, -10.441], [-1.36, 7.691, -10.312], [1.719, 4.611, -10.311], [-1.73, 4.617, -10.318], [-4.809, 7.694, -10.319], [-4.624, 6.142, -9.265], [-1.545, 3.064, -9.266], [1.54, 6.163, -9.265], [-1.538, 9.242, -9.264], [-1.54, 6.151, -9.238], [1.538, 3.071, -9.238], [0.01, 6.143, -8.17], [-3.069, 9.221, -8.17], [-3.091, 6.163, -8.169], [-0.013, 3.084, -8.169], [-3.081, 12.308, -8.166], [-0.002, 9.229, -8.166], [-0.002, 1.538, -7.077], [-3.081, 4.617, -7.078], [-3.079, 10.767, -7.076], [-3.079, 7.692, -7.072], [-0.001, 4.614, -7.072], [-0.0, 7.688, -7.075], [-1.54, 1.536, -5.989], [-4.618, 4.615, -5.99], [1.541, 4.614, -5.988], [-4.621, 7.696, -5.989], [-1.543, 4.618, -5.989], [-1.538, 7.692, -5.988], [-1.54, 3.077, -4.897], [-1.54, 6.155, -4.894], [-1.54, 9.234, -4.896], [-4.618, 6.156, -4.897], [1.539, 3.077, -4.894], [1.539, 6.155, -4.896], [3.079, 6.157, -3.81], [0.0, 3.079, -3.81], [0.0, 6.157, -3.81], [0.0, 9.236, -3.81], [-3.079, 6.157, -3.81], [-3.079, 9.236, -3.81], [0.0, 1.539, -2.721], [0.0, 4.618, -2.721], [0.0, 7.696, -2.721], [-3.079, 4.618, -2.721], [-3.079, 7.696, -2.721], [-3.079, 10.775, -2.721], [-1.539, 10.775, -1.633], [-4.618, 7.696, -1.633], [1.539, 4.618, -1.633], [1.539, 7.696, -1.633], [-1.539, 4.618, -1.633], [-1.539, 7.696, -1.633], [-4.618, 6.157, -0.544], [1.539, 3.079, -0.544], [1.539, 6.157, -0.544], [-1.539, 3.079, -0.544], [-1.539, 6.157, -0.544], [-1.539, 9.236, -0.544], [0.0, 9.236, 0.544], [-3.079, 6.157, 0.544], [-3.079, 9.236, 0.544], [3.079, 6.157, 0.544], [0.0, 3.079, 0.544], [0.0, 6.157, 0.544], [-3.079, 4.618, 1.633], [-3.079, 7.696, 1.633], [-3.079, 10.775, 1.633], [0.0, 1.539, 1.633], [0.0, 4.618, 1.633], [0.0, 7.696, 1.633], [1.539, 7.696, 2.721], [-1.539, 4.618, 2.721], [-1.539, 7.696, 2.721], [-1.539, 10.775, 2.721], [-4.618, 7.696, 2.721], [1.539, 4.618, 2.721], [-1.539, 3.079, 3.81], [-1.539, 6.157, 3.81], [-1.539, 9.236, 3.81], [-4.618, 6.157, 3.81], [1.539, 3.079, 3.81], [1.539, 6.157, 3.81], [3.079, 6.144, 4.888], [-0.001, 3.09, 4.889], [-0.005, 6.16, 4.9], [-0.004, 9.247, 4.904], [-3.074, 6.144, 4.904], [-3.074, 9.233, 4.899], [-0.004, 1.539, 5.939], [-3.065, 7.683, 5.981], [-0.011, 7.71, 5.985], [-3.066, 10.765, 5.999], [-0.012, 4.628, 6.0], [-3.08, 4.616, 6.026], [-4.631, 7.667, 7.01], [-1.528, 1.563, 7.023], [1.542, 4.62, 7.063], [-1.539, 7.695, 7.096], [-1.539, 4.626, 7.127], [-1.544, 10.764, 7.132], [-4.626, 9.196, 8.07], [1.554, 6.196, 8.097], [-4.646, 6.166, 8.17], [-1.522, 3.073, 8.187], [-1.55, 6.164, 8.227], [-1.531, 9.223, 8.244], [-3.152, 8.931, 9.205], [0.057, 6.435, 9.209], [0.047, 2.843, 9.225], [-0.035, 0.227, 9.263], [-3.143, 6.364, 9.328], [0.054, 9.013, 9.354], [1.46, 4.556, 10.587], [-1.422, 4.934, 11.47], [-1.811, 10.396, 11.519], [-4.374, 7.858, 11.65], [1.09, 7.438, 11.762], [1.445, 4.589, 12.943], [-1.627, 7.67, 12.958], [-0.184, 2.937, 13.646], [-3.234, 6.026, 13.693], [-2.979, 3.234, 14.814], [-6.026, 6.3, 14.793], [-3.54, 8.801, 14.966], [-0.489, 5.743, 14.952], [-3.288, 6.027, 16.134], [-0.196, 2.964, 16.109], [-1.794, 10.533, 16.899], [1.292, 7.454, 16.879], [-1.501, 7.757, 18.037], [1.572, 4.683, 18.035], [-5.185, 7.185, 18.198], [-2.106, 4.103, 18.194]]}}, {"contact_face": "(001)", "contact_strains_percent": [6.5, -2.4], "area_angstrom2": 75.8, "formula": "C80Ca23Si114", "electron_barrier_eV": 0.14, "hole_barrier_eV": 2.08, "interface_energy_J_per_m2": 2.0, "rough_electron_barriers_at_the_semiconductors_upper_and_lower_faces_from_the_field_in_its_middle_eV": [0.35, -0.07], "k_mesh": [4, 2, 1], "largest_force_eV_per_angstrom": 0.075, "relaxation_settled": true, "thickest_mixed_layer_angstrom": 0.6, "contact_atoms": 47, "contact_atoms_over_3.6_angstrom_from_the_semiconductors": 30, "structure_from_the_learned_potential": {"lattice_angstrom": [[6.157, 0.0, 0.0], [0.0, 12.314, 0.0], [-1.096, 5.885, 39.61]], "species": ["Si", "Si", "Ca", "Ca", "Ca", "Si", "Si", "Ca", "Ca", "Ca", "Si", "Si", "Si", "Si", "Si", "Si", "Si", "Si", "Si", "Si", "Si", "Si", "C", "C", "C", "C", "C", "C", "C", "C", "Si", "Si", "Si", "Si", "Si", "Si", "Si", "Si", "C", "C", "C", "C", "C", "C", "C", "C", "Si", "Si", "Si", "Si", "Si", "Si", "Si", "Si", "C", "C", "C", "C", "C", "C", "C", "C", "Si", "Si", "Si", "Si", "Si", "Si", "Si", "Si", "C", "C", "C", "C", "C", "C", "C", "C", "Si", "Si", "Si", "Si", "Si", "Si", "Si", "Si", "C", "C", "C", "C", "C", "C", "C", "C", "Si", "Si", "Si", "Si", "Si", "Si", "Si", "Si", "C", "C", "C", "C", "C", "C", "C", "C", "Si", "Si", "Si", "Si", "Si", "Si", "Si", "Si", "C", "C", "C", "C", "C", "C", "C", "C", "Si", "Si", "Si", "Si", "Si", "Si", "Si", "Si", "C", "C", "C", "C", "C", "C", "C", "C", "Si", "Si", "Si", "Si", "Si", "Si", "Si", "Si", "C", "C", "C", "C", "C", "C", "C", "C", "Si", "Si", "Si", "Si", "Si", "Si", "Si", "Si", "C", "C", "C", "C", "C", "C", "C", "C", "Si", "Si", "Si", "Si", "Si", "Si", "Si", "Si", "Si", "Si", "Si", "Ca", "Ca", "Ca", "Ca", "Ca", "Si", "Si", "Si", "Ca", "Ca", "Ca", "Si", "Si", "Si", "Si", "Si", "Si", "Ca", "Ca", "Ca", "Ca", "Ca", "Ca", "Si", "Si", "Si", "Si", "Si", "Si", "Ca", "Ca", "Ca"], "cartesian_positions_angstrom": [[0.452, 4.752, -15.062], [4.794, 8.893, -15.089], [5.865, 11.838, -14.87], [2.03, 7.469, -14.896], [3.528, 3.684, -14.784], [2.657, 0.687, -14.586], [0.317, 9.296, -13.483], [3.142, 10.384, -13.018], [5.503, 6.535, -12.939], [0.565, 2.815, -12.855], [3.221, 1.6, -12.261], [3.064, 4.944, -12.056], [6.142, 11.041, -11.976], [2.968, 7.499, -11.933], [4.894, 1.523, -10.426], [1.364, 1.516, -10.384], [4.804, 4.662, -10.336], [1.345, 4.669, -10.333], [1.259, 7.678, -10.316], [1.746, 10.776, -10.326], [4.396, 10.777, -10.315], [4.81, 7.684, -10.293], [4.644, 3.071, -9.327], [1.538, 3.081, -9.314], [4.632, 0.022, -9.288], [1.51, 9.237, -9.258], [1.562, 0.014, -9.274], [4.605, 9.237, -9.245], [1.493, 6.162, -9.21], [4.636, 6.155, -9.202], [3.091, 3.083, -8.228], [3.067, 6.155, -8.173], [3.06, 9.214, -8.166], [0.01, 12.308, -8.181], [3.095, 0.038, -8.178], [0.008, 3.074, -8.174], [6.145, 9.261, -8.152], [6.147, 6.157, -8.097], [3.078, 10.787, -7.105], [3.078, 4.605, -7.105], [3.087, 1.565, -7.101], [0.006, 1.537, -7.097], [3.069, 7.69, -7.077], [-0.001, 10.79, -7.078], [6.15, 7.717, -7.06], [6.156, 4.597, -7.064], [1.544, 10.784, -5.991], [1.547, 1.546, -5.997], [4.612, 10.783, -5.992], [4.622, 1.546, -5.995], [1.546, 4.607, -5.989], [4.61, 4.608, -5.988], [4.609, 7.701, -5.98], [1.537, 7.7, -5.979], [1.542, 0.007, -4.906], [1.541, 3.076, -4.901], [1.54, 6.153, -4.904], [1.541, 9.243, -4.901], [4.616, 0.006, -4.906], [4.617, 3.076, -4.9], [4.615, 6.154, -4.904], [4.614, 9.243, -4.901], [3.079, 9.236, -3.81], [3.079, 0.0, -3.81], [3.079, 3.079, -3.81], [3.079, 6.157, -3.81], [6.157, 9.236, -3.81], [6.157, 0.0, -3.81], [6.157, 3.079, -3.81], [0.0, 6.157, -3.81], [3.079, 10.775, -2.721], [3.079, 1.539, -2.721], [3.079, 4.618, -2.721], [3.079, 7.696, -2.721], [6.157, 10.775, -2.721], [6.157, 1.539, -2.721], [6.157, 4.618, -2.721], [0.0, 7.696, -2.721], [4.618, 7.696, -1.633], [4.618, 10.775, -1.633], [4.618, 1.539, -1.633], [4.618, 4.618, -1.633], [1.539, 7.696, -1.633], [1.539, 10.775, -1.633], [1.539, 1.539, -1.633], [1.539, 4.618, -1.633], [4.618, 9.236, -0.544], [4.618, 0.0, -0.544], [4.618, 3.079, -0.544], [4.618, 6.157, -0.544], [1.539, 9.236, -0.544], [1.539, 0.0, -0.544], [1.539, 3.079, -0.544], [1.539, 6.157, -0.544], [0.0, 6.157, 0.544], [0.0, 9.236, 0.544], [0.0, 0.0, 0.544], [0.0, 3.079, 0.544], [3.079, 6.157, 0.544], [3.079, 9.236, 0.544], [3.079, 0.0, 0.544], [3.079, 3.079, 0.544], [0.0, 7.696, 1.633], [0.0, 10.775, 1.633], [0.0, 1.539, 1.633], [0.0, 4.618, 1.633], [3.079, 7.696, 1.633], [3.079, 10.775, 1.633], [3.079, 1.539, 1.633], [3.079, 4.618, 1.633], [1.539, 4.618, 2.721], [1.539, 7.696, 2.721], [1.539, 10.775, 2.721], [1.539, 1.539, 2.721], [4.618, 4.618, 2.721], [4.618, 7.696, 2.721], [4.618, 10.775, 2.721], [4.618, 1.539, 2.721], [1.539, 6.157, 3.81], [1.539, 9.236, 3.81], [1.539, 0.0, 3.81], [1.539, 3.079, 3.81], [4.618, 6.157, 3.81], [4.618, 9.236, 3.81], [4.618, 0.0, 3.81], [4.618, 3.079, 3.81], [3.08, 3.076, 4.898], [3.078, 6.155, 4.899], [3.079, 9.235, 4.9], [3.078, -0.002, 4.897], [6.157, 3.077, 4.899], [6.158, 6.156, 4.9], [6.157, 9.235, 4.9], [0.0, -0.002, 4.898], [3.08, 1.536, 5.987], [6.155, 1.536, 5.989], [3.08, 7.695, 5.99], [3.077, 10.775, 5.992], [0.001, 7.695, 5.993], [6.157, 4.616, 5.992], [3.081, 4.615, 5.99], [-0.001, 10.774, 5.993], [1.54, 1.531, 7.071], [1.542, 4.611, 7.074], [4.617, 7.688, 7.078], [4.616, 10.781, 7.08], [1.542, 7.702, 7.08], [4.616, 1.532, 7.078], [4.618, 4.614, 7.082], [1.539, 10.767, 7.083], [4.615, 9.233, 8.153], [1.546, 6.159, 8.158], [1.54, 12.307, 8.164], [1.54, 3.066, 8.163], [4.619, 3.071, 8.171], [4.611, 0.004, 8.19], [4.62, 6.151, 8.187], [1.542, 9.234, 8.199], [6.12, 9.232, 9.255], [3.08, 3.055, 9.25], [0.028, 6.149, 9.253], [0.016, 0.006, 9.259], [0.001, 3.062, 9.254], [3.062, 6.158, 9.262], [3.116, 9.238, 9.27], [3.055, -0.005, 9.278], [3.05, 4.595, 10.322], [6.12, 10.776, 10.331], [6.141, 7.686, 10.343], [0.04, 4.605, 10.34], [3.104, 7.703, 10.365], [0.015, 1.543, 10.361], [3.095, 10.767, 10.376], [3.051, 1.535, 10.371], [4.611, 4.785, 11.318], [1.49, 10.582, 11.351], [1.521, 7.919, 11.368], [4.618, 1.272, 11.403], [1.563, 4.359, 11.468], [4.643, 7.4, 11.496], [1.526, 1.795, 11.495], [4.649, 11.097, 11.525], [4.366, 2.999, 13.026], [1.549, 12.205, 13.077], [1.613, 6.352, 13.161], [3.136, 9.375, 13.321], [4.994, 5.731, 13.85], [4.466, 0.222, 14.466], [2.044, 3.895, 14.786], [0.138, 8.596, 14.736], [2.855, 7.032, 15.152], [1.503, 11.306, 15.204], [5.288, 3.122, 15.21], [4.666, 5.419, 17.103], [0.768, 1.292, 16.969], [2.822, 9.46, 17.002], [1.46, 6.522, 17.027], [3.722, 2.467, 16.935], [5.822, 10.741, 16.811], [2.926, 7.123, 18.946], [5.059, 3.026, 18.886], [0.978, 11.223, 18.844], [6.042, 8.337, 18.858], [1.899, 4.192, 18.916], [4.018, 0.09, 18.766], [4.659, 5.395, 20.879], [0.64, 1.254, 20.798], [2.65, 9.474, 20.879], [1.549, 6.556, 20.933], [3.65, 2.442, 20.774], [5.686, 10.648, 20.725], [2.947, 7.164, 22.925], [5.09, 3.014, 22.672], [0.832, 11.159, 22.694], [5.967, 8.3, 22.817], [1.857, 4.212, 22.869], [4.009, 0.081, 22.691]]}, "structure_relaxed_in_r2scan": {"lattice_angstrom": [[6.157, 0.0, 0.0], [0.0, 12.314, 0.0], [-1.091, 5.897, 39.634]], "species": ["Si", "Si", "Ca", "Ca", "Ca", "Si", "Si", "Ca", "Ca", "Ca", "Si", "Si", "Si", "Si", "Si", "Si", "Si", "Si", "Si", "Si", "Si", "Si", "C", "C", "C", "C", "C", "C", "C", "C", "Si", "Si", "Si", "Si", "Si", "Si", "Si", "Si", "C", "C", "C", "C", "C", "C", "C", "C", "Si", "Si", "Si", "Si", "Si", "Si", "Si", "Si", "C", "C", "C", "C", "C", "C", "C", "C", "Si", "Si", "Si", "Si", "Si", "Si", "Si", "Si", "C", "C", "C", "C", "C", "C", "C", "C", "Si", "Si", "Si", "Si", "Si", "Si", "Si", "Si", "C", "C", "C", "C", "C", "C", "C", "C", "Si", "Si", "Si", "Si", "Si", "Si", "Si", "Si", "C", "C", "C", "C", "C", "C", "C", "C", "Si", "Si", "Si", "Si", "Si", "Si", "Si", "Si", "C", "C", "C", "C", "C", "C", "C", "C", "Si", "Si", "Si", "Si", "Si", "Si", "Si", "Si", "C", "C", "C", "C", "C", "C", "C", "C", "Si", "Si", "Si", "Si", "Si", "Si", "Si", "Si", "C", "C", "C", "C", "C", "C", "C", "C", "Si", "Si", "Si", "Si", "Si", "Si", "Si", "Si", "C", "C", "C", "C", "C", "C", "C", "C", "Si", "Si", "Si", "Si", "Si", "Si", "Si", "Si", "Si", "Si", "Si", "Ca", "Ca", "Ca", "Ca", "Ca", "Si", "Si", "Si", "Ca", "Ca", "Ca", "Si", "Si", "Si", "Si", "Si", "Si", "Ca", "Ca", "Ca", "Ca", "Ca", "Ca", "Si", "Si", "Si", "Si", "Si", "Si", "Ca", "Ca", "Ca"], "cartesian_positions_angstrom": [[0.415, 4.731, -15.062], [4.795, 8.87, -15.101], [5.886, 11.756, -14.915], [2.031, 7.48, -14.905], [3.529, 3.675, -14.768], [2.691, 0.636, -14.614], [0.327, 9.246, -13.505], [3.111, 10.406, -13.042], [5.534, 6.535, -12.935], [0.557, 2.792, -12.878], [3.21, 1.54, -12.265], [3.058, 5.003, -12.104], [6.138, 11.016, -12.027], [2.97, 7.514, -11.945], [4.851, 1.514, -10.44], [1.39, 1.521, -10.404], [4.754, 4.658, -10.361], [1.392, 4.67, -10.357], [1.291, 7.68, -10.306], [1.698, 10.771, -10.348], [4.444, 10.767, -10.338], [4.791, 7.678, -10.292], [4.638, 3.067, -9.333], [1.546, 3.081, -9.319], [4.636, 0.012, -9.29], [1.509, 9.24, -9.252], [1.557, 0.012, -9.286], [4.61, 9.236, -9.245], [1.499, 6.154, -9.213], [4.635, 6.147, -9.206], [3.092, 3.081, -8.225], [3.069, 6.15, -8.169], [3.062, 9.213, -8.168], [0.01, 12.302, -8.183], [3.094, 0.034, -8.188], [0.008, 3.073, -8.187], [6.145, 9.26, -8.149], [6.147, 6.149, -8.106], [3.079, 10.786, -7.106], [3.079, 4.602, -7.098], [3.086, 1.558, -7.101], [0.008, 1.536, -7.1], [3.07, 7.688, -7.074], [0.0, 10.788, -7.073], [6.151, 7.71, -7.06], [6.156, 4.594, -7.067], [1.546, 10.783, -5.992], [1.546, 1.544, -5.999], [4.611, 10.782, -5.992], [4.622, 1.544, -5.998], [1.545, 4.604, -5.99], [4.612, 4.606, -5.989], [4.61, 7.699, -5.981], [1.536, 7.698, -5.98], [1.543, 0.005, -4.907], [1.542, 3.074, -4.9], [1.54, 6.151, -4.904], [1.542, 9.242, -4.902], [4.616, 0.005, -4.907], [4.617, 3.074, -4.901], [4.616, 6.152, -4.904], [4.614, 9.241, -4.902], [3.079, 9.236, -3.81], [3.079, 0.0, -3.81], [3.079, 3.079, -3.81], [3.079, 6.157, -3.81], [6.157, 9.236, -3.81], [6.157, 0.0, -3.81], [6.157, 3.079, -3.81], [0.0, 6.157, -3.81], [3.079, 10.775, -2.721], [3.079, 1.539, -2.721], [3.079, 4.618, -2.721], [3.079, 7.696, -2.721], [6.157, 10.775, -2.721], [6.157, 1.539, -2.721], [6.157, 4.618, -2.721], [0.0, 7.696, -2.721], [4.618, 7.696, -1.633], [4.618, 10.775, -1.633], [4.618, 1.539, -1.633], [4.618, 4.618, -1.633], [1.539, 7.696, -1.633], [1.539, 10.775, -1.633], [1.539, 1.539, -1.633], [1.539, 4.618, -1.633], [4.618, 9.236, -0.544], [4.618, 0.0, -0.544], [4.618, 3.079, -0.544], [4.618, 6.157, -0.544], [1.539, 9.236, -0.544], [1.539, 0.0, -0.544], [1.539, 3.079, -0.544], [1.539, 6.157, -0.544], [0.0, 6.157, 0.544], [0.0, 9.236, 0.544], [0.0, 0.0, 0.544], [0.0, 3.079, 0.544], [3.079, 6.157, 0.544], [3.079, 9.236, 0.544], [3.079, 0.0, 0.544], [3.079, 3.079, 0.544], [0.0, 7.696, 1.633], [0.0, 10.775, 1.633], [0.0, 1.539, 1.633], [0.0, 4.618, 1.633], [3.079, 7.696, 1.633], [3.079, 10.775, 1.633], [3.079, 1.539, 1.633], [3.079, 4.618, 1.633], [1.539, 4.618, 2.721], [1.539, 7.696, 2.721], [1.539, 10.775, 2.721], [1.539, 1.539, 2.721], [4.618, 4.618, 2.721], [4.618, 7.696, 2.721], [4.618, 10.775, 2.721], [4.618, 1.539, 2.721], [1.539, 6.157, 3.81], [1.539, 9.236, 3.81], [1.539, 0.0, 3.81], [1.539, 3.079, 3.81], [4.618, 6.157, 3.81], [4.618, 9.236, 3.81], [4.618, 0.0, 3.81], [4.618, 3.079, 3.81], [3.081, 3.079, 4.901], [3.078, 6.159, 4.902], [3.08, 9.236, 4.903], [3.079, -0.001, 4.901], [6.156, 3.079, 4.901], [6.158, 6.159, 4.902], [6.156, 9.236, 4.903], [0.001, -0.002, 4.901], [3.082, 1.538, 5.986], [6.157, 1.537, 5.986], [3.079, 7.698, 5.992], [3.078, 10.774, 5.993], [0.002, 7.698, 5.993], [6.159, 4.62, 5.99], [3.083, 4.62, 5.989], [0.001, 10.775, 5.993], [1.542, 1.537, 7.072], [1.544, 4.615, 7.077], [4.619, 7.692, 7.082], [4.618, 10.783, 7.084], [1.541, 7.707, 7.088], [4.62, 1.535, 7.081], [4.62, 4.622, 7.085], [1.54, 10.77, 7.09], [4.618, 9.235, 8.154], [1.546, 6.161, 8.158], [1.542, 12.314, 8.158], [1.545, 3.071, 8.157], [4.625, 3.078, 8.163], [4.615, 0.007, 8.187], [4.622, 6.157, 8.19], [1.54, 9.238, 8.204], [6.117, 9.24, 9.271], [3.087, 3.063, 9.246], [0.031, 6.157, 9.263], [0.022, 0.009, 9.26], [0.006, 3.071, 9.25], [3.06, 6.163, 9.268], [3.119, 9.246, 9.276], [3.056, 0.001, 9.276], [3.058, 4.598, 10.322], [6.119, 10.786, 10.341], [6.142, 7.69, 10.362], [0.044, 4.61, 10.338], [3.1, 7.706, 10.368], [0.024, 1.551, 10.347], [3.097, 10.781, 10.373], [3.061, 1.544, 10.36], [4.619, 4.765, 11.326], [1.496, 10.624, 11.359], [1.528, 7.919, 11.388], [4.632, 1.301, 11.403], [1.567, 4.365, 11.48], [4.637, 7.423, 11.518], [1.532, 1.779, 11.485], [4.646, 11.108, 11.547], [4.363, 3.009, 13.04], [1.653, 12.229, 13.091], [1.614, 6.36, 13.188], [3.125, 9.411, 13.374], [4.958, 5.728, 13.85], [4.511, 0.206, 14.43], [2.005, 3.839, 14.751], [0.131, 8.575, 14.781], [2.829, 7.034, 15.173], [1.501, 11.326, 15.223], [5.275, 3.127, 15.213], [4.654, 5.392, 17.116], [0.732, 1.286, 16.976], [2.775, 9.454, 17.008], [1.48, 6.508, 17.074], [3.705, 2.472, 16.945], [5.784, 10.727, 16.836], [2.905, 7.127, 18.979], [5.018, 3.003, 18.892], [0.922, 11.212, 18.855], [5.998, 8.329, 18.85], [1.877, 4.17, 18.926], [3.979, 0.067, 18.737], [4.653, 5.382, 20.899], [0.619, 1.241, 20.807], [2.63, 9.481, 20.894], [1.562, 6.542, 20.954], [3.65, 2.418, 20.781], [5.681, 10.64, 20.755], [2.935, 7.174, 22.94], [5.075, 2.991, 22.672], [0.799, 11.157, 22.728], [5.955, 8.291, 22.827], [1.861, 4.189, 22.892], [3.983, 0.075, 22.708]]}}], "notes_on_the_results": {"notes": ["the chemical potentials given are in the middle of the range that the two crystals allow; the search could add or remove atoms at those, as if from a reservoir, and the interface energy includes what that gained; had the two crystals been their only source, with pure elements left over, the same cells would give about 2.2 J/m², or less if those elements reacted in turn", "at electron barriers under 0.02 eV the Fermi level is inside r²SCAN's own conduction band, whose electrons may hold the barrier up"]}, "run_times": ["structure search with the learned potential PET-MAD, 3 runs (145 to 217 atoms): 680 to 1,057 s each on 16 vCPUs (AMD EPYC).", "r²SCAN relaxation in our DFT code, 3 runs (145 to 217 atoms): 58 to 192 s each on 16 vCPUs (AMD EPYC, Intel Xeon).", "r²SCAN single point in our DFT code (172 atoms): 362 s on 16 vCPUs (AMD EPYC).", "r²SCAN single point in our DFT code, 2 runs (145 to 217 atoms): 72 to 137 s each on 16 vCPUs (AMD EPYC, Intel Xeon)."]}